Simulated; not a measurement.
{"formula": "CaMn2Ge2", "space_group": "I4/mmm", "property": "vacancy", "of": {"defect": "Ca vacancy", "charge": 0}, "method": {"name": "r²SCAN supercell, relaxed in a fixed cell", "program": "dft", "known_error": "In 25 pure metals the vacancy's energy was 0.3 eV from the measured one on average and up to 1.1 eV off; no alloy or metallic compound was checked, and of magnetic compounds only two oxides, whose O vacancies were 0.3 and 0.9 eV too high."}, "notes": ["It is in an antiferromagnetic supercell of 50 atoms that repeats every 9.4 Å.", "In the compound the chemical potential of Ca is at most its element's, and wherever it is lower, the vacancy costs less by as much.", "The remaining notes are on the crystal's structure and ground state.", "r²SCAN can give a metal moments that are too large, or that the real one lacks, and can choose the wrong order.", "r²SCAN's large moments on Mn made several metals' volumes over 5% too large in our tests."], "structure": {"cell": {"a": 4.19, "c": 10.767}, "sites": [["Ca", "2a", 0, 0, 0], ["Mn", "4d", 0, 0.5, 0.25], ["Ge", "4e", 0, 0, 0.3826]], "relaxed_in": "r²SCAN", "starting_structure": "a measured one from the Crystallography Open Database"}, "values": {"formation_energy_with_its_atom_put_in_its_element_eV": 3.26, "the_same_with_no_atom_moved_eV": 3.29, "element_as": "fcc Ca (space group Fm-3m)", "change_of_net_moment_muB": 0.0}, "ground_state": {"method": "r²SCAN", "program": "dft", "energy_above_hull_meV_per_atom": 0, "magnetic_order": "antiferromagnetic"}, "notes_on_the_results": {"notes": ["Relaxing moves the nearest atoms: 8 Ge by under 0.01 Å; 8 Mn by 0.03 Å inwards.", "A learned potential (PET-OMat) gave DFT its first guess, and found no other low minimum by pushing the atoms around this vacancy."]}, "run_times": {"this_property": ["The learned potential PET-OMat, relaxations of a supercell with a vacancy (49 atoms, 1 defect position): 25 s on 16 vCPUs (AMD EPYC).", "r²SCAN relaxation in a fixed cell, 2 runs (18 k-points, spin-polarised): 74 s (49 atoms, 4 steps) and 87 s (50 atoms, 3 steps) on 16 vCPUs (AMD EPYC).", "r²SCAN single point (5 atoms, 1,680 k-points, spin-polarised): 27 s on 16 vCPUs (AMD EPYC).", "r²SCAN single point (5 atoms, 180 k-points, spin-polarised): 23 s on 4 vCPUs (Intel Xeon).", "r²SCAN single point, 2 runs (49 atoms, spin-polarised): 78 s (18 k-points) and 6.8 min (168 k-points) on 16 vCPUs (AMD EPYC).", "Together these used 3.1 vCPU-hours.", "Its runs, timed or not, include those on the perfect crystal, but not any shared ones behind its element's energy."]}}